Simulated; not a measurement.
{"formula": "ScOCl", "space_group": "Pmmn", "property": "band gap under pressure", "method": {"name": "r²SCAN+rVV10, from cells of slightly less and more volume with the shape and atoms relaxed, at 0 K", "program": "dft", "known_error": "In our tests of r²SCAN on nine mostly stiff crystals without moments, the gap's dE/d ln V was on average 1.0 eV from the measured one and its dE/dP 7 meV per GPa, though a soft crystal's error per GPa can be many times that."}, "notes": ["Its molecules, chains or layers are only weakly bound to one another, so the modulus, and any slope per GPa, is rough.", "The remaining notes are on the crystal's structure and ground state.", "The gap in r²SCAN+rVV10 is typically 20 to 30% too narrow, by our tests."], "caution": "Some of these results are doubtful; see the notes after them.", "values": {"gap_slope_with_pressure_meV_per_GPa": 3.4, "gap_slope_with_log_volume_eV": -0.09, "least_direct_gap_slope_with_log_volume_eV": -0.09, "hydrostatic_bulk_modulus_GPa": 27.1}, "structure": {"origin_choice": 2, "cell": {"a": 3.46, "b": 3.941, "c": 8.097}, "sites": [["Sc", "2a", 0.25, 0.25, 0.1162], ["O", "2b", 0.25, 0.75, 0.0384], ["Cl", "2b", 0.25, 0.75, 0.6606]], "relaxed_in": "r²SCAN+rVV10", "starting_structure": "a calculated one from the Materials Cloud three-dimensional crystals database, as copied in the data set Massive Atomic Diversity"}, "ground_state": {"method": "r²SCAN+rVV10", "program": "dft", "energy_above_hull_meV_per_atom": 18, "band_gap_eV": 4.78, "magnetic_order": "none"}, "notes_on_the_results": {"notes": ["With 2% less and more volume (steps of 0.02 in ln V), and the shape and atoms relaxed, the pressure changes by +0.62 and −0.46 GPa, which is a bulk modulus of 27.1 GPa. Each 1% of volume changes a by 0.08%, b by 0.07% and c by 0.85%.", "The r²SCAN+rVV10 gap changes by +2 meV when squeezed and by −2 meV when stretched, so dE/d ln V is −0.09 eV and dE/dP is 3.4 meV per GPa.", "The gap stays direct, so the least direct gap has nearly the same slope.", "A slope of under 1 eV in the volume is within the method's error, so even its sign is unsure.", "The remaining notes are on the crystal's structure and ground state.", "The crystal lies 18 meV per atom above another structure of this formula, one built by analogy with a form of YOCl, in space group R-3m."]}, "run_times": {"this_property": ["r²SCAN+rVV10 relaxation in a fixed cell, 6 runs (6 atoms, 336 k-points): from 6 s (2 steps) to 13 s (5 steps) on 16 vCPUs (AMD EPYC), summing to 53 s.", "r²SCAN+rVV10 single point with band energies, 3 runs (6 atoms, 80 k-points, bands at 70 k-points): 7 to 9 s each on 4 vCPUs (AMD EPYC), summing to 23 s.", "Together these used 16 vCPU-minutes."]}}